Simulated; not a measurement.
{"fragment": "BH3", "formula": "BH3", "covered_by": "N(CH3)2*, 5 in the cell, or 4.5 a nm²", "face": "Mo(110)", "about": "Part of a network of reactions for the thermal atomic layer deposition of Mo on itself. The slab was cut from the crystal at rev-vdW-DF2's lattice (a = 3.149 Å), and is 6.7 Å thick, with its lowest 50% of atoms held. In rev-vdW-DF2's tests of this slab with Cl, CO and an adatom, a finer k-mesh than the energies' moved an energy of adsorption by up to 0.03 eV (1.5%), a wider cell (where the site was the same) by 0.02 eV (0.8%), and more held layers by 0.02 eV (0.9%), where the percentages are of those energies' mean size. ", "method": "Plane-wave PAW DFT in our DFT code. rev-vdW-DF2 made the structures and vibrations, from starts that learned potentials proposed, and r²SCAN+rVV10, optB88-vdW and RPBE are single points on those structures. optB88-vdW is close kin to rev-vdW-DF2, so their agreement shows little. RPBE has no dispersion, so it binds large fragments too weakly, to the slab and to each other. A star marks what is adsorbed. Energies are electronic, with no zero-point energy unless they say so. PET-MAD ran with D3 dispersion. The slab is Mo64, with its lowest 32 atoms held, in a cell of 1.12 nm² by 22.5 Å, with a dipole correction. Its k-mesh is 2×2 shifted for structures and 3×3 for energies, which are extrapolated from a Gaussian smearing of 0.2 eV. Each energy had a search for lower electronic states. rev-vdW-DF2's also tested for a magnet, and the other methods have spin only where it found one. In a bond or a structure the slab's atoms are marked (s) and the layer's (l), and z is from the slab's highest atom under the layer alone. Atoms count as bonded within 1.22 times the sum of their covalent radii plus 0.1 Å, and hollows of different stacking aren't told apart. Wavenumbers are with the slab held still, so by the reduced mass the stretch of a bond to one of its atoms is too low, by up to about half where that atom is much the lighter. The layer is held still too, so the stretch of a heavy atom's bond to one of its light atoms can be several times too low. The layer's copies are spectators, and whatever the equation names is added to them. Every structure has that same count, which stay whole on the slab but are arranged anew, and its energy is taken against the layer alone, as its own search arranged it, which needn't be the lowest way. What is added can squeeze the spectators into the rest of a small cell, which can cost more than on a wide face at this coverage. Only a metal atom that is added, bare or in a complex, may bond to spectators, and not if one of its ligands is their like. Any other bond to one counts as another species, and so as another step. Whether such a layer would form, or last at a process's temperature, isn't tested here.", "the_layer_alone_in_rev-vdW-DF2": {"copies_by_their_bonds": {"N to 2 Mo": 3, "H to 1 Mo; N to 2 Mo": 2}}, "known_errors": ["Against 9 binding energies of H, O and small molecules on Ru, Rh and Ir, derived from measurements, the mean absolute error was 0.33 eV (29% of the mean size) in rev-vdW-DF2, 0.49 (43%) in r²SCAN+rVV10, 0.33 (29%) in optB88-vdW and 0.29 (25%) in RPBE. In rev-vdW-DF2, all of them were too strong. RPBE's error is mostly that of NH₃ and two alkanes, which it binds too weakly or not at all. In rev-vdW-DF2, 7 differences between them of over 0.2 eV (0.61 on average) were 25% off, and 100% had the right sign. So rev-vdW-DF2 missed our pass mark (0.2 eV and 25%, with differences under 50% off and 85% right in sign). Trends between faces are barely tested. No measured case had a halogen, a precursor or a large ligand, or was on Mo or a compound.", "That check is of clean faces. Among spectators only two values were checked, water's binding among O on Ru and CO's barrier to burning among O on Rh (with 0.44 of a layer, against the measured 0.5), and the mean absolute error was 0.18 eV (20% of the mean size) in rev-vdW-DF2, 0.33 (37%) in r²SCAN+rVV10, 0.18 (21%) in optB88-vdW and 0.27 (30%) in RPBE. These are too few for a pass.", "A lower arrangement may exist. A fragment that is no step's reactant has seldom had such a start.", "Of 161 random states and tops on covered faces, a search twice as long from another seed found one lower by over 0.1 eV for 29 (18%), by 1.12 eV at most, and only a higher one for 25. It found one for 1 of the 2 that had none.", "In 14 random cases with no spin in the narrower cells, VASP's r²SCAN+rVV10 gave the saddles' heights over their two ends within 0.008 eV of this program's on average (1.0% of their mean size), and 0.04 eV at worst."], "search": "The learned potential PET-MAD relaxed 72 starts, and then 32 changes to the lowest. Some were set aside, as it broke up (1 start); it bonded to a spectator (1 start). Another learned potential relaxed the lowest again. DFT relaxed 3 of the proposed structures.", "reaction": "BH3(g) → BH3*", "its_energy_eV": {"covered": {"rev-vdW-DF2": -2.33, "r²SCAN+rVV10": -2.53, "optB88-vdW": -2.21, "RPBE": -1.44, "range": "1.09 eV, 51% of their mean size (0.32 eV without RPBE)", "signs": "agree"}, "clean": {"rev-vdW-DF2": -2.97, "r²SCAN+rVV10": -3.18, "optB88-vdW": -2.81, "RPBE": -2.44}}, "rise_from_the_clean_face_eV": {"rev-vdW-DF2": 0.64, "r²SCAN+rVV10": 0.65, "optB88-vdW": 0.6, "RPBE": 1.0, "range": "0.40 eV, 55% of their mean size (0.05 eV without RPBE)", "signs": "agree"}, "in_rev-vdW-DF2": {"bonded": "B to 3 Mo; H to 1 Mo (×2)", "bonded_on_the_clean_face": "B to 3 Mo; H to 1 Mo (×3)", "bonds_to_the_slab_Å": {"B1–Mo(s)": [2.22, 2.34, 2.41], "H3–Mo(s)": [1.93], "H4–Mo(s)": [2.03]}, "own_bonds_Å": {"B1–H2": 1.24, "B1–H3": 1.3, "B1–H4": 1.24}, "bader_charge_e": -0.76, "bader_charges_e": {"B1": 0.85, "H2": -0.56, "H3": -0.51, "H4": -0.55}, "work_function_eV": {"the_layer_alone": 3.08, "with_it": 3.15}, "wavenumbers_cm-1": "246 338 414 484 541 722 941 1000 1223 1823 2236 2290", "to_the_nearest_spectators_Å": ["H2–H(l) 2.13", "H4–N(l) 2.22", "H2–H(l) 2.30"], "structure_Å": "B1 0.00 0.00 1.33; H2 -0.07 -1.13 1.83; H3 -1.09 0.66 1.56; H4 0.91 0.72 1.78; Mo(s) -0.03 -1.67 -0.31; Mo(s) -1.11 0.92 -0.36; Mo(s) 1.76 0.89 -0.06; H(l) 1.53 -2.48 2.20; N(l) 3.12 0.74 1.67; H(l) -1.63 -2.63 2.61"}, "run_times": ["a search for a fragment's layers with the learned potential PET-MAD (136 atoms): 2,316 s on 16 vCPUs (AMD EPYC).", "anneals by molecular dynamics, and relaxations with a learned potential, and not DFT (109 atoms): 113 s on one shared H100.", "relaxations with a learned potential, and not DFT, 2 runs (109 to 113 atoms): 2 s each on one shared H100.", "rev-vdW-DF2 relaxation of a slab in our DFT code, 8 runs (109 to 113 atoms): 74 to 183 s each on 16 vCPUs (AMD EPYC, Intel Xeon).", "rev-vdW-DF2 single point on a slab in our DFT code, with a search for lower electronic states, 5 runs (109 to 113 atoms): 26 to 527 s each on 16 vCPUs (AMD EPYC, Intel Xeon).", "a search for a fragment's poses with the learned potential PET-MAD (68 atoms): 85 s on 16 vCPUs (AMD EPYC).", "a search for a fragment's poses among spectators with the learned potential PET-MAD (113 atoms): 551 s on 16 vCPUs (Intel Xeon).", "r²SCAN+rVV10 single point on a slab in our DFT code, with a search for lower electronic states, 2 runs (109 to 113 atoms): 153 to 159 s each on 16 vCPUs (AMD EPYC).", "optB88-vdW single point on a slab in our DFT code, with a search for lower electronic states, 2 runs (109 to 113 atoms): 46 to 89 s each on 16 vCPUs (AMD EPYC).", "RPBE single point on a slab in our DFT code, with a search for lower electronic states, 2 runs (109 to 113 atoms): 58 to 89 s each on 16 vCPUs (AMD EPYC, Intel Xeon).", "rev-vdW-DF2 force constants of an adsorbate by finite differences in our DFT code (113 atoms): 779 s on 16 vCPUs (Intel Xeon)."]}